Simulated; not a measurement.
{"title": "Selective deposition: MoCl₅ [molybdenum pentachloride] on a layer of the inhibitor imidazole on bare Mo(110)", "layer": {"each_molecule_binds_by": "imidazole → C₃H₃N₂* + ½ H₂", "molecules_in_the_full_cell": 9, "molecules_per_nm2": 5.9, "note": "The layer is taken as given here, whether or not it would form and last at a process's temperature."}, "notation": "A star marks what is bound to the surface, and an inhibitor's group is written as its formula in square brackets.", "series": [{"series": "Selective deposition: MoCl₅ [molybdenum pentachloride] on a layer of imidazole on each surface", "what_changes": "the surface"}, {"series": "Selective deposition: each precursor on a layer of imidazole on bare Mo(110)", "what_changes": "the precursor"}, {"series": "Selective deposition: MoCl₅ [molybdenum pentachloride] on a layer of each inhibitor on bare Mo(110)", "what_changes": "the inhibitor"}], "method": {"slab": "The slab was cut from the bulk crystal, with 4 atomic layers. The lowest 2 are held at the bulk's places. Its pattern was then repeated in a wider cell. Learned potentials proposed the layer's packing. For this record DFT relaxed all but the 44 held atoms of the slab's 160 (Mo₈₈C₂₇H₂₇N₁₈), in a periodic cell of 12.96 by 13.34 Å at 117° (1.54 nm²) that is 27.5 Å high. Those atoms and that height are the full layer's.", "dft": "Plane-wave PAW DFT, with a cutoff of 510 eV (around which the plane waves fade out), a 2×2 mesh of k-points shifted from Γ by 0.5 and 0.5 of a step, Gaussian smearing of 0.2 eV and a dipole correction. Each gas is one molecule in a box, at the same cutoff. Structures were converged on r²SCAN+rVV10's own forces, to 0.05 eV/Å, or at worst 0.1, unless a doubt says otherwise, by our optimiser, in which a learned potential only chooses the next point. Each energy is then a single point with a search for lower electronic states, magnetic ones included. The values in optB88-vdW and rev-vdW-DF2 are such single points on r²SCAN+rVV10's structures, and not those methods' own minima or saddles.", "search": "The structures were proposed by the potential PET-MAD (PET-MAD-S 1.6, learned from r²SCAN without spin), with D3(BJ) added. For binding, the whole precursor was dropped on the layer from up to 32 starts, and the lowest were briefly annealed with the layer. A reaction's own start counts as bound too, unless the potential's way in to it has a hump that would hinder it. A lower start behind such a hump is noted, or listed as a reaction if it binds by over 1.8 eV. Each search's energies count from the lowest, in DFT, of a few forms of the layer alone, among them any lower one that it had itself made. These reactions were searched, unless a note says otherwise: the sort that is fastest on the clean face and up to two others, at the roomiest places that the layer leaves, and the likeliest of a few sorts of attack on the inhibitor. For each, the precursor was lowered into the layer from up to 32 starts, held with its bonds half made, and annealed. The lowest structures were climbed to saddles, or scanned along those bonds. Where the top was low, the precursor was also drawn back out by stages, to look for a higher point on its way in. DFT then converged the best path's top and its products, but didn't follow the path between them. A saddle has a negative curvature in DFT along the reacting bonds, and may have soft unstable motions besides. Where none was reached, the top is a structure that springs held, without the springs' energy, which can lie above or below the true saddle. Where the way in has a top too, the values are for the one whose free energy at 500 K is estimated to be higher, and each rate takes whichever is higher by its own method and temperature. A second learned potential also annealed some of the best structures, and its structure is used where DFT found that clearly lower. A lower pose or path, or another reaction altogether, may exist.", "states": "All of these are r²SCAN+rVV10's, unless a key names another method. An atom's number is its place in the cell, and a bonded neighbour is any atom within about 1.3 times the sum of the covalent radii, which at a saddle can be a mere contact. Energies count from the surface before the step, with any arriving gas far away. Atoms' moments are Hirshfeld's. The dipole is the whole cell's, and is positive where its positive end is on top. The room above a site is the mean distance to the inhibitors' nearest heavy atom from points 1.5, 3 and 4.5 Å above it, each counted up to 6 Å. Positions are those of the precursor and the atoms that hold it, with the vacuum along +z.", "rates": "Rates are by transition-state theory, from each named method's energies on r²SCAN+rVV10's structures, with a value for each temperature. The spread is the range of the methods' logarithms. rev-vdW-DF2 and optB88-vdW are close kin, so their agreement shows little. Gases are ideal, with their translation, rigid rotation, symmetry number and spin. Vibrations from the clean face are r²SCAN+rVV10's harmonic ones for the same sort of state without the inhibitor, so they leave out any entropy that crowding takes. Estimated vibrations come from a rule of ours, which turns a gas's rigid motions into soft vibrations and is fitted to calculated ones, so their prefactors are only typical ones. On 919 calculated states, most of them outside that fit, it misses the free energy's thermal part by 12% on average (about 13-fold in a rate at 280 °C), and by far more with bulky ligands, so it's shifted to match a like calculated state where there is one. Every site is taken to cover 0.2 nm², to match the calculated one, to ignore its neighbours and to trap each molecule that strikes it while it's empty. Desorption follows from that by detailed balance. “At once” marks a constant over kT/h, about 10¹³ s⁻¹, where this theory fails and no spread is given. A reaction's rate is how fast an unreacted site is converted for good, if that were its only reaction. A product can fall back until its by-product leaves, or until a further step uses it up, which is assumed to take a second. Only the time that a site spends unreacted is counted, so a rate can exceed that step's. The rate includes the wait for a molecule, so it can't exceed the collisions, and methods that all reach that limit may still differ on the barrier. Tunnelling, other conformers and a weakly bound molecule's free gliding are left out, so the spread isn't the whole error. These are single steps on an ideal face, and not rates of growth."}, "known_errors": ["This method's transition states missed our check against measurements: r²SCAN+rVV10 put 18 of 19, mostly of small molecules on silicon and metals, lower against the gas than experiments do, and was off by 0.38 eV on average (76% of their mean size, or 3.7 decades in a rate at 250 °C), and rev-vdW-DF2 by 0.30 eV (59%). A second check judged r²SCAN+rVV10's mean errors by pass marks that we fixed beforehand. Its measurements are mostly of small molecules, and its desorptions mostly of weakly bound ones, near 200 K. The 55 free-energy barriers to desorption from metals were 22% off, mostly too high, which passes, but is no better than guessing one value for all (rev-vdW-DF2 was 30% off, mostly too low, and misses). Without Au and Ag r²SCAN+rVV10's error is 32%, which would miss. The 31 on bare oxides and graphite were 18% off, which passes (rev-vdW-DF2 was 29% off, and misses). The 20 prefactors of desorption were 1.5 decades off, mostly too high, which only just passes, but is no better than guessing one value for all. The 16 free-energy barriers to a first reaction on metals were 26% off, mostly too low, which misses (rev-vdW-DF2 was 26% off, mostly too low, and misses). The 14 free-energy barriers to a layer's decomposition on metals were 51% off, mostly too high, which misses, and is no better than guessing one value for all (rev-vdW-DF2 was 50% off, and misses). The worst was four times too high, in a perfect layer that left its fragments no free site, and 3 more layers gave no value. The 10 chances that a precursor reacts at a collision were 4.2 decades off, too high in 8, which misses, and is no better than guessing one value for all (rev-vdW-DF2 was 4.0 decades off, too high in 8, and misses). About half of those references are our estimates from the dose that saturates a face, whereas the calculation is for its best site. The 12 chances that H₂ or CH₄ reacts at a collision with a metal were 1.6 decades off, too high in 12, which passes (rev-vdW-DF2 was 1.0 decades off, too high in 10, and passes). The 43 full layers' densities were 27% off, which misses. On metals the outcome was right for 42 of 43 molecules that react on heating, and 18 of 27 that leave whole, which misses. Another 5 of its slowest cases hadn't ended. No rate was checked for a precursor of Mo, Ru or Hf, on a native oxide, or for any precursor on a layer.", "The layer is one packing in a small periodic cell, on an ideal slab, and a missing molecule repeats in every cell. A real layer has a range of gaps, and boundaries and dirt, and can spread aside to make room. A co-reactant can also change it, as by hydrolysing a silane's remaining ligands. So these numbers don't say whether a real film grows. No barrier in a layer has been checked against a measurement.", "Forty cases on layers were searched again, from another seed and with twice the effort. In r²SCAN+rVV10, 76 bound states moved by 0.06 eV on average (5% of the binding), and three were lower by 0.2 to 0.9 eV. 126 reactions' tops moved by 0.15 eV (13% of their mean distance from the gas's level): 12 were lower by 0.2 to 1.3 eV, and 14 higher by 0.2 to 1.0. So the fastest rate at 250 °C moved over a hundredfold on 17 of 75 faces. Both searches share their potentials and their rules for sites, and can miss the same path.", "Outside the rates, energies are electronic ones, extrapolated to no smearing, with no zero-point, thermal or entropy terms and no spin–orbit coupling. They hold for this slab and coverage, and the slab's size wasn't varied for this case.", "These are calculated steps on ideal slabs, and no forecast of whether or where a film grows, even where the methods agree. A rule that we built on such steps called 22 of 50 published cases of selective deposition rightly (44%), where always saying “no selectivity” gets 25."], "on_the_full_layer": {"the_layer_alone": {"room_above_the_roomiest_site_Å": 1.7, "work_function_eV": 1.49, "dipole_e_Å": 2.84}, "binding": {"doubts": ["Some of these results are doubtful; see the notes after them."], "value": {"quantity": "adsorption energy of the whole precursor, which is negative where it binds", "eV": {"r²SCAN+rVV10": -3.98, "optB88-vdW": -3.6, "rev-vdW-DF2": -3.24}, "agreement": "The slab's 3 methods with dispersion agree on the sign, and span 0.74 eV, or 19% of r²SCAN+rVV10's value."}, "held_by": "the charge that it has traded with the surface, with hydrogen bonding of its Cl to an inhibitor's H", "shortest_distances_Å": {"its Cl to an inhibitor's H": 2.44}, "height_of_its_Mo_above_the_undisturbed_layer's_highest_heavy_atom_Å": 2.1, "bader_charge_of_the_bound_molecule_e": -1.47, "notes_on_the_results": {"doubts": ["The bound precursor is partly or wholly an ion, with no bond to the face or the layer. Such ions repel, so this binding holds only for about one to a cell, and doesn't show that they would fill the sites. No hybrid checked that transfer of charge, which semilocal functionals tend to overstate."]}}, "reactions": [{"sort": "scission of its Mo–Cl bond", "equation": "MoCl₅ → MoCl₄* + Cl*", "outcome": "DFT converged a saddle, which in the learned potential leads from the whole precursor to the products. On the way in between the inhibitors, the potential found no hump that lay above both its own top of the reaction and a level 1.1 eV under the gas.", "values": [{"quantity": "energy of the saddle, from the layer and the gas apart", "eV": {"r²SCAN+rVV10": -2.25, "optB88-vdW": -1.64, "rev-vdW-DF2": -1.51}, "agreement": "The slab's 3 methods with dispersion agree on the sign, and span 0.74 eV, or 33% of r²SCAN+rVV10's value."}, {"quantity": "barrier, from the bound precursor to the saddle", "eV": {"r²SCAN+rVV10": 1.74, "optB88-vdW": 1.96, "rev-vdW-DF2": 1.73}, "agreement": "The slab's 3 methods with dispersion span 0.23 eV, or 13% of r²SCAN+rVV10's value."}, {"quantity": "reaction energy with all the products on the surface, from the layer and the gas apart", "eV": {"r²SCAN+rVV10": -3.76, "optB88-vdW": -2.9, "rev-vdW-DF2": -2.77}, "agreement": "The slab's 3 methods with dispersion agree on the sign, and span 0.99 eV, or 26% of r²SCAN+rVV10's value."}], "states": [{"state": "the reaction's top", "energy_eV": -2.25, "lengths_Å": {"Mo161–Cl163": 3.12, "Cl163–Mo67": 2.9}, "height_of_its_Mo_above_the_undisturbed_layer's_highest_heavy_atom_Å": 0.8, "bonded_neighbours_Å": {"Mo67": "N157 2.13, 10 Mo at 2.64 to 3.28, Cl163 2.90", "Mo161": "C154 2.13, N155 2.31, Cl165 2.37, Cl166 2.41, Cl162 2.46, Cl164 2.48", "Cl163": "Mo67 2.90"}, "bader_charges_e": {"Mo67": 0.4, "Mo161": 1.73, "Cl163": -0.66}, "moments_muB": {"cell": 2.0, "Mo67": 0.0, "Mo161": 1.75, "Cl163": 0.02}, "work_function_eV": 4.48, "dipole_e_Å": 0.3}, {"state": "the products on the surface", "energy_eV": -3.76, "lengths_Å": {"Mo161–Cl163": 5.31, "Cl163–Mo67": 2.44}, "height_of_its_Mo_above_the_undisturbed_layer's_highest_heavy_atom_Å": 1.5, "bonded_neighbours_Å": {"Mo67": "N157 2.18, Cl163 2.44, 10 Mo at 2.69 to 3.23", "Mo161": "C154 2.20, Cl165 2.44, Cl164 2.44, Cl162 2.45, Cl166 2.47", "Cl163": "Mo67 2.44, Mo87 2.46, Mo69 2.59"}, "bader_charges_e": {"Mo67": 0.4, "Mo161": 1.54, "Cl163": -0.62}, "moments_muB": {"cell": 3.11, "Mo67": 0.01, "Mo161": 2.63, "Cl163": 0.0}, "work_function_eV": 4.24, "dipole_e_Å": 0.51}], "positions_Å": {"the reaction's top": "Mo67 6.15 6.49 12.80; C154 5.20 3.60 15.88; N155 6.61 3.35 15.63; Mo161 6.11 4.45 17.61; Cl162 8.48 4.10 18.19; Cl163 6.24 6.89 15.66; Cl164 3.70 4.61 18.13; Cl165 6.23 6.30 19.07; Cl166 5.95 2.17 18.38"}}], "not_searched": ["No further reaction was searched, since in the learned potential the precursor reacts freely with the face itself."], "note_on_the_rates": "They have each molecule wait as the bound ion, whose coverage isn't known. For the gas meeting an empty site, which is an upper limit, the fastest has a log10 rate of 4.1 per site per second at 250 °C in r²SCAN+rVV10.", "rates": {"celsius": [250, 400, 550], "gas_pressure_Pa": 10, "log10_collisions_with_a_site_per_second": [4.1, 4.1, 4.0], "the_whole_molecule": {"vibrations": "estimated", "entropy_of_adsorption_J_per_mol_K_at_400_C_and_1_bar": -172, "desorption": {"log10_prefactor_per_second_at_400_C": 16.8, "arrhenius_activation_energy_eV_at_400_C": {"r²SCAN+rVV10": 3.84, "rev-vdW-DF2": 3.09, "optB88-vdW": 3.45}, "log10_rate_constant_per_second": {"r²SCAN+rVV10": [-20.2, -11.9, -6.7], "rev-vdW-DF2": [-13.0, -6.3, -2.1], "optB88-vdW": [-16.5, -9.0, -4.3], "spread": [7.2, 5.6, 4.6]}}, "log10_share_of_sites_taken_if_it_did_not_react": {"r²SCAN+rVV10": [0.0, 0.0, 0.0], "rev-vdW-DF2": [0.0, 0.0, 0.0], "optB88-vdW": [0.0, 0.0, 0.0], "spread": [0.0, 0.0, 0.0]}}, "reactions": [{"equation": "MoCl₅ → MoCl₄* + Cl*", "note": "By r²SCAN+rVV10 at 400 °C its product mostly falls back, so its rate rests on the assumed further step, and would be higher if that is quicker.", "vibrations": "from the clean face and estimated", "over_its_transition_state_from_the_bound_molecule": {"log10_prefactor_per_second_at_400_C": 12.0, "arrhenius_activation_energy_eV_at_400_C": {"r²SCAN+rVV10": 1.79, "rev-vdW-DF2": 1.78, "optB88-vdW": 2.01}, "log10_rate_constant_per_second": {"r²SCAN+rVV10": [-5.2, -1.4, 1.1], "rev-vdW-DF2": [-5.1, -1.3, 1.1], "optB88-vdW": [-7.4, -3.1, -0.3], "spread": [2.3, 1.8, 1.4]}}, "log10_reverse_rate_constant_per_second": {"r²SCAN+rVV10": [-1.9, 1.5, 3.6], "rev-vdW-DF2": [0.5, 3.3, 5.1], "optB88-vdW": [0.5, 3.3, 5.2], "spread": [2.4, 1.8, 1.6]}, "log10_rate_of_first_reaching_its_product_per_site_per_second": {"r²SCAN+rVV10": [-5.2, -1.4, 1.1], "rev-vdW-DF2": [-5.1, -1.3, 1.1], "optB88-vdW": [-7.4, -3.1, -0.3], "spread": [2.3, 1.8, 1.4]}, "log10_rate_per_site_per_second": {"r²SCAN+rVV10": [-5.2, -2.9, -2.6], "rev-vdW-DF2": [-5.7, -4.6, -4.0], "optB88-vdW": [-8.0, -6.4, -5.5], "spread": [2.8, 3.5, 2.9]}}]}}, "on_the_layer_with_one_molecule_missing": {"the_layer_alone": {"room_above_the_roomiest_site_Å": 1.9, "work_function_eV": 1.56, "dipole_e_Å": 2.79}, "binding": {"doubts": ["Some of these results are doubtful; see the notes after them."], "value": {"quantity": "adsorption energy of the whole precursor, which is negative where it binds", "eV": {"r²SCAN+rVV10": -4.36, "optB88-vdW": -3.79, "rev-vdW-DF2": -3.49}, "agreement": "The slab's 3 methods with dispersion agree on the sign, and span 0.87 eV, or 20% of r²SCAN+rVV10's value."}, "held_by": "the charge that it has traded with the surface, with hydrogen bonding of its Cl to an inhibitor's H", "shortest_distances_Å": {"its Cl to an inhibitor's H": 2.17}, "height_of_its_Mo_above_the_undisturbed_layer's_highest_heavy_atom_Å": 1.5, "bader_charge_of_the_bound_molecule_e": -1.7, "notes_on_the_results": {"doubts": ["The bound precursor is partly or wholly an ion, with no bond to the face or the layer. Such ions repel, so this binding holds only for about one to a cell, and doesn't show that they would fill the sites. No hybrid checked that transfer of charge, which semilocal functionals tend to overstate."]}}, "reactions": [{"sort": "scission of its Mo–Cl bond", "equation": "MoCl₅ → MoCl₄* + Cl*", "outcome": "The learned potential found no barrier to the change of bonds, and DFT didn't test that.", "values": [{"quantity": "reaction energy with all the products on the surface, from the layer and the gas apart", "eV": {"r²SCAN+rVV10": -4.13, "optB88-vdW": -3.53, "rev-vdW-DF2": -3.34}, "agreement": "The slab's 3 methods with dispersion agree on the sign, and span 0.79 eV, or 19% of r²SCAN+rVV10's value."}], "states": [{"state": "the products on the surface", "energy_eV": -4.13, "lengths_Å": {"Mo153–Cl154": 2.85, "Mo153–Mo73": 4.21, "Cl154–Mo78": 2.55}, "height_of_its_Mo_above_the_undisturbed_layer's_highest_heavy_atom_Å": 0.0, "bonded_neighbours_Å": {"Mo73": "N125 2.24, Cl154 2.57, C124 2.58, 10 Mo at 2.64 to 3.35", "Mo78": "N101 2.27, Cl154 2.55, 10 Mo at 2.66 to 3.30", "Mo153": "C122 2.19, C121 2.21, Cl156 2.41, Cl158 2.43, Cl155 2.45, Cl157 2.50, Cl154 2.85", "Cl154": "Mo78 2.55, Mo73 2.57, Mo77 2.72, Mo153 2.85"}, "bader_charges_e": {"Mo73": 0.4, "Mo78": 0.37, "Mo153": 1.6, "Cl154": -0.65}, "moments_muB": {"cell": 1.97, "Mo73": 0.0, "Mo78": 0.01, "Mo153": 1.66, "Cl154": 0.02}, "work_function_eV": 3.9, "dipole_e_Å": 0.79}], "positions_Å": {"the products on the surface": "Mo72 1.57 10.82 12.70; Mo73 1.04 8.17 12.66; Mo77 -1.04 10.13 12.63; Mo78 -1.63 7.47 12.75; C121 3.05 8.17 15.37; C122 2.72 7.18 16.36; Mo153 1.52 8.97 16.76; Cl154 -0.43 8.53 14.74; Cl155 0.36 10.61 18.16; Cl156 3.53 9.67 17.91; Cl157 1.39 10.85 15.12; Cl158 0.31 7.32 18.06"}}], "not_searched": ["No further reaction was searched, since in the learned potential the precursor reacts freely with the face itself."], "note_on_the_rates": "They have each molecule wait as the bound ion, whose coverage isn't known. For the gas meeting an empty site, which is an upper limit, the fastest has a log10 rate of 4.1 per site per second at 250 °C in r²SCAN+rVV10.", "rates": {"celsius": [250, 400, 550], "gas_pressure_Pa": 10, "log10_collisions_with_a_site_per_second": [4.1, 4.1, 4.0], "the_whole_molecule": {"vibrations": "estimated", "entropy_of_adsorption_J_per_mol_K_at_400_C_and_1_bar": -172, "desorption": {"log10_prefactor_per_second_at_400_C": 16.8, "arrhenius_activation_energy_eV_at_400_C": {"r²SCAN+rVV10": 4.21, "rev-vdW-DF2": 3.34, "optB88-vdW": 3.65}, "log10_rate_constant_per_second": {"r²SCAN+rVV10": [-23.7, -14.7, -8.9], "rev-vdW-DF2": [-15.4, -8.2, -3.6], "optB88-vdW": [-18.3, -10.5, -5.5], "spread": [8.3, 6.5, 5.3]}}, "log10_share_of_sites_taken_if_it_did_not_react": {"r²SCAN+rVV10": [0.0, 0.0, 0.0], "rev-vdW-DF2": [0.0, 0.0, 0.0], "optB88-vdW": [0.0, 0.0, 0.0], "spread": [0.0, 0.0, 0.0]}}, "reactions": [{"equation": "MoCl₅ → MoCl₄* + Cl*", "note": "No barrier was found on the path to its product. By r²SCAN+rVV10 at 250 °C its product mostly falls back, so its rate rests on the assumed further step, and would be higher if that is quicker, as when its parts move apart on the metal or one of them desorbs.", "vibrations": "from the clean face and estimated", "log10_rate_of_first_reaching_its_product_per_site_per_second": {"r²SCAN+rVV10": [4.1, 4.1, 4.0], "rev-vdW-DF2": [4.1, 4.1, 4.0], "optB88-vdW": [4.1, 4.1, 4.0], "spread": [0.0, 0.0, 0.0]}, "log10_rate_per_site_per_second": {"r²SCAN+rVV10": [-3.3, -2.8, -2.5], "rev-vdW-DF2": [-2.6, -2.3, -2.1], "optB88-vdW": [-3.7, -3.1, -2.8], "spread": [1.1, 0.8, 0.7]}}]}}, "run_times": ["annealing of the layer with the learned potential PET-MAD and D3(BJ), 2 runs (152 to 160 atoms): 391 to 709 s each on 16 vCPUs (AMD EPYC).", "search for the precursor's poses on the layer with the learned potential PET-MAD and D3(BJ), 2 runs (158 to 166 atoms): 593 to 794 s each on 16 vCPUs (AMD EPYC, Intel Xeon).", "search for the precursor's reaction in the layer with the learned potential PET-MAD and D3(BJ), 2 runs (158 to 166 atoms): 1,541 to 1,992 s each on 16 vCPUs (Intel Xeon).", "r²SCAN+rVV10 relaxation of a molecule in the DFT code, with the learned potential PET-MAD choosing the steps (6 atoms): 102 s on 8 vCPUs (AMD EPYC).", "r²SCAN+rVV10 single point of a molecule in the DFT code, with a search for lower electronic states (6 atoms): 49 s on 8 vCPUs (AMD EPYC).", "r²SCAN+rVV10 relaxation, with the learned potential PET-MAD choosing the steps, 7 runs (158 to 166 atoms): 457 to 3,186 s each on 32 vCPUs (AMD EPYC, Intel Xeon).", "anneals by molecular dynamics, and relaxations with a learned potential, and not DFT, 4 runs (158 to 166 atoms): 147 to 165 s each on one shared H100.", "r²SCAN+rVV10 single point, with a search for lower electronic states, 5 runs (158 to 166 atoms): 317 to 983 s each on 32 vCPUs (AMD EPYC, Intel Xeon).", "r²SCAN+rVV10 relaxation, with the learned potential PET-MAD choosing the steps, 4 runs (152 to 160 atoms): 91 to 883 s each on 16 vCPUs (AMD EPYC, Intel Xeon).", "r²SCAN+rVV10 single point, with a search for lower electronic states, 2 runs (152 to 160 atoms): 1,885 to 2,581 s each on 16 vCPUs (Intel Xeon).", "r²SCAN+rVV10 search for a saddle in the DFT code, with the learned potential PET-MAD choosing the steps (166 atoms): 756 s on 32 vCPUs (AMD EPYC).", "rev-vdW-DF2 single point, with a search for lower electronic states, 2 runs (152 to 160 atoms): 667 to 1,204 s each on 16 vCPUs (AMD EPYC).", "optB88-vdW single point, with a search for lower electronic states, 2 runs (152 to 160 atoms): 509 to 659 s each on 16 vCPUs (AMD EPYC).", "rev-vdW-DF2 single point of a molecule in the DFT code, with a search for lower electronic states (6 atoms): 35 s on 8 vCPUs (AMD EPYC).", "optB88-vdW single point of a molecule in the DFT code, with a search for lower electronic states (6 atoms): 52 s on 8 vCPUs (AMD EPYC).", "rev-vdW-DF2 single point, with a search for lower electronic states, 5 runs (158 to 166 atoms): 205 to 505 s each on 32 vCPUs (AMD EPYC, Intel Xeon).", "optB88-vdW single point, with a search for lower electronic states, 5 runs (158 to 166 atoms): 280 to 475 s each on 32 vCPUs (AMD EPYC, Intel Xeon)."]}